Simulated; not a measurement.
{"material": "amorphous Si₀.₆Pr₀.₄O₁.₈ on SiGe₃", "family": "amorphous insulators on silicon, germanium and other cubic channels", "design": {"channel": "SiGe3", "host": "Si", "guest": "Pr", "share": 0.4, "nitrogen": 0}, "what": "one cell of amorphous Si₀.₆Pr₀.₄O₁.₈", "formula": "Pr16O72Si24", "method": "Quenched from the melt with the learned potential PET-MAD, which also gave the vibrations, and relaxed with its cell in r²SCAN (our DFT code). The gap with vibrations is from one snapshot, so its difference from the gap at rest is noisy. A gap is at Γ. It passes over one filled level for every 20 anions, and up to as many empty ones that are spread over fewer than ten atoms. The optical permittivity is from r²SCAN in VASP.", "check_against_measurements": {"summary": "This method failed its check, against internal photoemission from one group on 12 channels and photoemission from seven groups on silicon. Between channels, a change in the insulator's conduction edge over the channel's valence edge was 0.68 eV off (root mean square), where 0.5 was allowed and predicting no change gives 0.70. A change of insulator was 0.69 eV off for electrons, against 0.64, and 0.87 for holes, against 0.92. Without silica, both were about twice as far off as predicting no change. Against internal photoemission, the conduction edges of insulators other than silica lay 0.5 eV too low on silicon, on average, and 0.5 eV too high on germanium. Barriers for holes were 0.7 eV too high on average, and Al₂O₃'s and HfO₂'s on silicon 0.9 to 2.3 eV too high. Nine of the alloy channels weren't compared, SiGe among them. The channel's gap, which the barrier for electrons subtracts, is unchecked, as are the density, the permittivity and the bonds.", "properties": {}}, "known_limit": "Where our DFT code holds a lanthanide's 4f shell in the core, it uses pslibrary's PAW files with an added f projector. That projector was set by agreement with VASP, so a repeat in VASP isn't wholly independent.", "caveats": ["The learned potential treated Pr as La. DFT has Pr with its 4f shell in the core, so the edges leave out any 4f levels.", "By our own rule, a cell is partly crystallised if its cations' strongest Bragg peak is over half a perfect crystal's. Glassy ones have 0.15 to 0.4 of it, and some lie between.", "The hybrid's gaps of these glasses can miss those of real films by about 2 eV either way. Silica's is 9.9 eV against a measured 8.9 (Afanas'ev and Stesmans, 2000)."], "quench_ps": 14.1, "partly_crystallised": false, "density_g_cm3": 4.249, "optical_permittivity_zz": 2.979, "gap_ev": {"r2scan": 4.854, "hse06": 5.928, "dielectric_dependent_pbe0": 7.47, "dielectric_dependent_pbe0_with_vibrations": 7.073}, "cations": {"Pr": {"anions_around": 7.375, "median_bond_angstrom": 2.519}, "Si": {"anions_around": 4.0, "median_bond_angstrom": 1.63}}, "largest_force_left_ev_angstrom": 0.042, "structure_from_learned_potential": {"lattice_angstrom": [[11.866, 0.0, 0.0], [0.0, 11.866, 0.0], [0.0, 0.0, 11.866]], "sites_fractional": [["O", 0.5256, 0.8985, 0.8746], ["O", 0.3182, 0.9717, 0.5621], ["O", 0.3788, 0.8937, 0.2268], ["O", 0.4427, 0.8309, 0.4337], ["Si", 0.3471, 0.4773, 0.6835], ["Si", 0.759, 0.4339, 0.3782], ["Pr", 0.9289, 0.862, 0.8934], ["Si", 0.1594, 0.6207, 0.3009], ["O", 0.5801, 0.7271, 0.0755], ["O", 0.0916, 0.9838, 0.5494], ["O", 0.3908, 0.5964, 0.6387], ["Si", 0.5268, 0.5074, 0.8594], ["O", 0.4217, 0.5816, 0.1122], ["O", 0.1398, 0.6908, 0.6507], ["O", 0.4034, 0.3813, 0.211], ["Si", 0.9904, 0.9637, 0.6374], ["Pr", 0.3127, 0.7614, 0.581], ["O", 0.9103, 0.7804, 0.3326], ["O", 0.9579, 0.8273, 0.6327], ["Pr", 0.6311, 0.7334, 0.7661], ["O", 0.0045, 0.6973, 0.0567], ["Pr", 0.657, 0.0625, 0.8999], ["O", 0.3294, 0.8316, 0.7914], ["Si", 0.6785, 0.332, 0.9222], ["O", 0.4879, 0.6328, 0.8878], ["O", 0.6529, 0.253, 0.8168], ["Si", 0.0785, 0.7887, 0.123], ["O", 0.746, 0.7869, 0.9412], ["O", 0.9468, 0.6078, 0.5967], ["O", 0.2517, 0.5376, 0.2434], ["O", 0.7062, 0.16, 0.4569], ["O", 0.9316, 0.157, 0.1525], ["O", 0.6467, 0.1267, 0.2201], ["Pr", 0.803, 0.7285, 0.4852], ["O", 0.2271, 0.678, 0.9686], ["O", 0.2163, 0.4743, 0.7236], ["O", 0.2314, 0.0515, 0.165], ["O", 0.831, 0.388, 0.4827], ["O", 0.0194, 0.178, 0.409], ["Si", 0.3584, 0.1122, 0.8817], ["Si", 0.9438, 0.1238, 0.026], ["Si", 0.6321, 0.2663, 0.4919], ["O", 0.5031, 0.2111, 0.5037], ["Si", 0.9247, 0.3726, 0.9277], ["O", 0.2885, 0.0198, 0.9569], ["O", 0.6295, 0.3664, 0.3897], ["O", 0.646, 0.0682, 0.6771], ["O", 0.219, 0.1586, 0.501], ["Si", 0.3062, 0.0077, 0.2718], ["O", 0.4287, 0.4346, 0.7924], ["Si", 0.1844, 0.0098, 0.0454], ["Pr", 0.4888, 0.2516, 0.7065], ["Si", 0.5416, 0.6247, 0.1627], ["O", 0.874, 0.0297, 0.6037], ["O", 0.794, 0.4026, 0.8939], ["O", 0.9818, 0.8878, 0.1551], ["O", 0.5734, 0.4177, 0.9585], ["Si", 0.8725, 0.8556, 0.2309], ["Pr", 0.0911, 0.2111, 0.7779], ["O", 0.654, 0.9366, 0.0895], ["Si", 0.3285, 0.4794, 0.1457], ["Si", 0.4758, 0.8305, 0.3051], ["O", 0.2757, 0.2065, 0.8297], ["Pr", 0.8549, 0.1822, 0.3248], ["O", 0.3664, 0.3761, 0.5913], ["O", 0.7662, 0.5685, 0.3658], ["O", 0.7844, 0.7728, 0.1583], ["Si", 0.1079, 0.2442, 0.4818], ["O", 0.7969, 0.9685, 0.259], ["O", 0.6339, 0.5294, 0.1736], ["O", 0.4046, 0.0469, 0.7643], ["Si", 0.7489, 0.9818, 0.6469], ["Pr", 0.598, 0.3278, 0.1735], ["O", 0.5864, 0.9179, 0.2996], ["O", 0.0664, 0.2889, 0.604], ["Pr", 0.3705, 0.7729, 0.9832], ["O", 0.9966, 0.3934, 0.8133], ["O", 0.1688, 0.3515, 0.4214], ["O", 0.2581, 0.4426, 0.0388], ["Si", 0.0087, 0.703, 0.6767], ["Pr", 0.5275, 0.0003, 0.5059], ["Si", 0.2127, 0.0194, 0.4956], ["Pr", 0.7887, 0.4628, 0.6704], ["Pr", 0.1132, 0.5039, 0.5468], ["Pr", 0.1333, 0.5376, 0.9172], ["O", 0.725, 0.6421, 0.6297], ["O", 0.499, 0.8629, 0.6589], ["O", 0.8553, 0.0355, 0.9717], ["O", 0.7708, 0.9155, 0.7664], ["Pr", 0.8874, 0.5619, 0.1842], ["O", 0.3864, 0.1025, 0.3241], ["O", 0.9638, 0.4497, 0.0303], ["Si", 0.6655, 0.9959, 0.2164], ["O", 0.4737, 0.1553, 0.9357], ["O", 0.6355, 0.5218, 0.7809], ["O", 0.6997, 0.2507, 0.0275], ["O", 0.7055, 0.8986, 0.5465], ["Pr", 0.3562, 0.2971, 0.3957], ["O", 0.1591, 0.8744, 0.0464], ["O", 0.1524, 0.7389, 0.2257], ["O", 0.2016, 0.6418, 0.429], ["O", 0.0263, 0.0029, 0.7625], ["Si", 0.6911, 0.8041, 0.0614], ["O", 0.2138, 0.9709, 0.3669], ["O", 0.0751, 0.076, 0.997], ["Si", 0.4358, 0.9112, 0.7698], ["O", 0.9453, 0.235, 0.9403], ["O", 0.7992, 0.3774, 0.2579], ["O", 0.5113, 0.7038, 0.2716], ["O", 0.6445, 0.3337, 0.6087], ["O", 0.0365, 0.5606, 0.3017], ["O", 0.9773, 0.6906, 0.8077]]}, "structure_after_r2scan": {"lattice_angstrom": [[11.337, -0.159, -0.33], [-0.159, 11.524, 0.018], [-0.33, 0.018, 12.219]], "sites_fractional": [["O", 0.5035, 0.9111, 0.8728], ["O", 0.3145, 0.9481, 0.5389], ["O", 0.3693, 0.8809, 0.2547], ["O", 0.4736, 0.8072, 0.4455], ["Si", 0.3652, 0.4884, 0.6683], ["Si", 0.7842, 0.4365, 0.3659], ["Pr", 0.9285, 0.84, 0.8908], ["Si", 0.1627, 0.608, 0.286], ["O", 0.5626, 0.7484, 0.0844], ["O", 0.087, 0.9773, 0.5561], ["O", 0.4323, 0.6129, 0.6558], ["Si", 0.5216, 0.502, 0.871], ["O", 0.413, 0.5839, 0.1221], ["O", 0.1133, 0.6965, 0.6171], ["O", 0.4157, 0.3782, 0.2277], ["Si", 0.9869, 0.9531, 0.6411], ["Pr", 0.3071, 0.7473, 0.574], ["O", 0.8973, 0.8018, 0.368], ["O", 0.925, 0.8261, 0.616], ["Pr", 0.6066, 0.734, 0.7662], ["O", 0.9818, 0.7203, 0.0536], ["Pr", 0.6573, 0.0576, 0.9005], ["O", 0.3104, 0.8186, 0.7795], ["Si", 0.683, 0.331, 0.9392], ["O", 0.4792, 0.6273, 0.9017], ["O", 0.6924, 0.2768, 0.8206], ["Si", 0.077, 0.7951, 0.1269], ["O", 0.7332, 0.7947, 0.9524], ["O", 0.9119, 0.6004, 0.5763], ["O", 0.2342, 0.5066, 0.2288], ["O", 0.7294, 0.1542, 0.4602], ["O", 0.9367, 0.1601, 0.1531], ["O", 0.6431, 0.1385, 0.2347], ["Pr", 0.7486, 0.7299, 0.4748], ["O", 0.2026, 0.6499, 0.9361], ["O", 0.2248, 0.4952, 0.6756], ["O", 0.2499, 0.0529, 0.1653], ["O", 0.8875, 0.3868, 0.4462], ["O", 0.0301, 0.1568, 0.4249], ["Si", 0.3386, 0.125, 0.8613], ["Si", 0.9477, 0.1248, 0.0315], ["Si", 0.6586, 0.2645, 0.4914], ["O", 0.5214, 0.2156, 0.5073], ["Si", 0.9339, 0.3826, 0.944], ["O", 0.2988, 0.0308, 0.9578], ["O", 0.6545, 0.3619, 0.3881], ["O", 0.6416, 0.0825, 0.685], ["O", 0.2344, 0.1547, 0.5177], ["Si", 0.3026, 0.0045, 0.283], ["O", 0.4172, 0.433, 0.7926], ["Si", 0.1972, 0.0173, 0.0455], ["Pr", 0.5213, 0.2605, 0.7018], ["Si", 0.5441, 0.6319, 0.1611], ["O", 0.879, 0.0477, 0.6365], ["O", 0.7979, 0.4202, 0.967], ["O", 0.9997, 0.8886, 0.1916], ["O", 0.5653, 0.4069, 0.9658], ["Si", 0.8788, 0.8631, 0.2548], ["Pr", 0.0396, 0.1849, 0.7761], ["O", 0.6536, 0.9545, 0.0955], ["Si", 0.3329, 0.4638, 0.1484], ["Si", 0.4835, 0.82, 0.3174], ["O", 0.2326, 0.2124, 0.8336], ["Pr", 0.8698, 0.1909, 0.3237], ["O", 0.4042, 0.3906, 0.5833], ["O", 0.7694, 0.572, 0.3556], ["O", 0.785, 0.7824, 0.1698], ["Si", 0.1144, 0.2373, 0.501], ["O", 0.8065, 0.9849, 0.2632], ["O", 0.6466, 0.5423, 0.1526], ["O", 0.3586, 0.0477, 0.7487], ["Si", 0.7447, 0.9906, 0.6584], ["Pr", 0.604, 0.328, 0.1736], ["O", 0.5926, 0.9183, 0.3029], ["O", 0.0648, 0.2784, 0.6149], ["Pr", 0.3495, 0.7652, 0.967], ["O", 0.9706, 0.4003, 0.8174], ["O", 0.1713, 0.3475, 0.4363], ["O", 0.2901, 0.4081, 0.0347], ["Si", 0.981, 0.6996, 0.6539], ["Pr", 0.5205, 0.0039, 0.5067], ["Si", 0.2027, 0.0159, 0.491], ["Pr", 0.7953, 0.4841, 0.6967], ["Pr", 0.0748, 0.5095, 0.5035], ["Pr", 0.1843, 0.4754, 0.8826], ["O", 0.7047, 0.652, 0.6363], ["O", 0.4868, 0.8735, 0.6635], ["O", 0.862, 0.0287, 0.9688], ["O", 0.7579, 0.9143, 0.7716], ["Pr", 0.8787, 0.5583, 0.1525], ["O", 0.3923, 0.0965, 0.3437], ["O", 0.0132, 0.4575, 0.0292], ["Si", 0.6672, 0.0057, 0.2234], ["O", 0.471, 0.1769, 0.8833], ["O", 0.6375, 0.5212, 0.8025], ["O", 0.6824, 0.2276, 0.0272], ["O", 0.7002, 0.9144, 0.553], ["Pr", 0.3634, 0.2999, 0.4041], ["O", 0.1607, 0.8767, 0.0462], ["O", 0.1668, 0.7237, 0.2064], ["O", 0.2169, 0.6304, 0.4103], ["O", 0.0374, 0.9694, 0.767], ["Si", 0.688, 0.8176, 0.0704], ["O", 0.1908, 0.9832, 0.3601], ["O", 0.0828, 0.0853, 0.0016], ["Si", 0.4113, 0.9166, 0.7639], ["O", 0.9414, 0.2398, 0.9477], ["O", 0.8041, 0.3814, 0.2421], ["O", 0.5291, 0.6948, 0.2795], ["O", 0.6877, 0.3377, 0.6027], ["O", 0.0266, 0.5626, 0.294], ["O", 0.9449, 0.6777, 0.7782]]}, "run_times": ["r²SCAN and HSE06 on the channel's crystal in our DFT code (8 atoms): 227 s on 16 vCPUs (AMD EPYC).", "melt, quench and vibrations of the glass with PET-MAD, 6 runs (112 atoms): 1,250 to 3,687 s each on 4 vCPUs (AMD EPYC, Intel Xeon).", "r²SCAN relaxation of the glass in our DFT code, 6 runs (112 atoms): 266 to 708 s each on 16 vCPUs (Intel Xeon).", "levels of the glass in our DFT code, once with HSE06 and twice with dielectric-dependent PBE0, 6 runs (112 atoms): 241 to 460 s each on 16 vCPUs (AMD EPYC, Intel Xeon).", "melt and quench of the insulator on the channel with PET-MAD, 10 runs (230 atoms): 433 to 1,594 s each on 16 vCPUs (AMD EPYC, Intel Xeon).", "r²SCAN relaxation of the stack in our DFT code, 10 runs (230 atoms): 248 to 857 s each on 16 vCPUs (AMD EPYC, Intel Xeon)."]}